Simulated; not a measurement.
{"series": "Capture at the (-1/-2) level of Ga_Si in SiGe, ordered as zinc blende (the real alloy is random), alone and with a neighbouring defect", "what_changes": "the neighbour", "about": "These values are gathered from the members' own records, and the series may have further members that aren't given here. A pair of members is compared in the methods that have both. The methods disagree on it if two put it in opposite orders, each by more than any stated margin, and it's otherwise too close to tell if one is within that margin. Signs are counted likewise. A percentage is null where the mean size is within the margin. Agreement between methods doesn't show that they're right.", "quantities": [{"quantity": "the level above the valence band, in eV", "methods_and_checks": ["DFT, in supercells of 120 to 224 sites, with the screened hybrid HSE06, r²SCAN with 1/ε∞ of exact exchange (DD-r²SCAN), the middle-range hybrid HISS and plain r²SCAN. Each has its own band edges and its own curves, along the line between the two charges' minima. A small v is a vacancy. HSE06's levels passed their lab check, missing 55 measured ones, mostly in Si, Ge and GaN, by 0.13 eV on average (10% of the gap), while HISS's and r²SCAN's failed it. HSE06's differences within a host missed by 0.14 eV, nearly their own mean size, its only three in oxides were about 0.4 eV too shallow, and no gate oxide or silicon nitride was checked."], "members": [{"member": "Ga_Si–v_Si", "note": "Its own record has further notes. The search for starts, in HSE06 or r²SCAN, met a state well under its own lowest Ga_Si–v_Si(-1), at this charge or another, in which the host had rearranged further or another defect had formed. That state wasn't taken as a start.", "HSE06": 0.69, "DD-r²SCAN": 0.64, "HISS": 0.84, "r²SCAN": 0.51}, {"member": "Ga_Si–F_i", "note": "-1 is never the stable charge. Its own record has further notes.", "HISS": 0.36}, {"member": "Ga_Si–Ga_Si", "note": "Its own record has further notes.", "HSE06": 0.29, "DD-r²SCAN": 0.3, "HISS": 0.37}]}, {"quantity": "the mean of the two charges' relaxation energies, in eV", "methods_and_checks": ["DFT, in supercells of 120 to 224 sites, with the screened hybrid HSE06, r²SCAN with 1/ε∞ of exact exchange (DD-r²SCAN), the middle-range hybrid HISS and plain r²SCAN. Each has its own band edges and its own curves, along the line between the two charges' minima. A small v is a vacancy. These missed their lab check: 20 in HSE06, mostly in GaN, were too large by 0.17 eV on average (53% of their mean), as an offset and not a factor, though changes within a host were good to 28%."], "members": [{"member": "Ga_Si–v_Si", "note": "Its own record has further notes.", "HSE06": 0.12, "DD-r²SCAN": 0.09, "r²SCAN": 0.06}, {"member": "Ga_Si–F_i", "note": "-1 is never the stable charge. Its own record has further notes. HSE06's and HISS's rest on an extended curve.", "HSE06": 0.07}, {"member": "Ga_Si–Ga_Si", "note": "Its own record has further notes. HISS's rests on an extended curve.", "HSE06": 0.05, "DD-r²SCAN": 0.03, "HISS": 0.1}]}, {"quantity": "the classical barrier to capturing an electron, in eV, where the level is in the gap and the curves give one under 2.5", "methods_and_checks": ["DFT, in supercells of 120 to 224 sites, with the screened hybrid HSE06, r²SCAN with 1/ε∞ of exact exchange (DD-r²SCAN), the middle-range hybrid HISS and plain r²SCAN. Each has its own band edges and its own curves, along the line between the two charges' minima. A small v is a vacancy. These missed their lab check: half of 16 in HSE06 were 0.12 to 2.3 eV where the measured activation energy is under 0.09, so a high one doesn't show that the real capture is slow."], "members": [{"member": "Ga_Si–v_Si", "note": "Its own record has further notes. HSE06's, DD-r²SCAN's, HISS's and r²SCAN's rest on an extended curve."}, {"member": "Ga_Si–F_i", "note": "-1 is never the stable charge. Its own record has further notes. HSE06's is 0.9 to 1.4, by where the extension begins."}, {"member": "Ga_Si–Ga_Si", "note": "Its own record has further notes. HSE06's is 1.0 to 1.8, by where the extension begins."}]}, {"quantity": "the classical barrier to capturing a hole, in eV, where the level is in the gap and the curves give one under 2.5", "methods_and_checks": ["DFT, in supercells of 120 to 224 sites, with the screened hybrid HSE06, r²SCAN with 1/ε∞ of exact exchange (DD-r²SCAN), the middle-range hybrid HISS and plain r²SCAN. Each has its own band edges and its own curves, along the line between the two charges' minima. A small v is a vacancy. These missed their lab check: half of 16 in HSE06 were 0.12 to 2.3 eV where the measured activation energy is under 0.09, so a high one doesn't show that the real capture is slow."], "members": [{"member": "Ga_Si–v_Si", "note": "Its own record has further notes. HSE06's is 0.7 to over 2.5, by where the extension begins. In HSE06 the range of the hole's barrier includes an extension from a point at which two orbitals seem to mix, which tends to be too high."}, {"member": "Ga_Si–F_i", "note": "-1 is never the stable charge. Its own record has further notes. HSE06's and HISS's rest on an extended curve."}, {"member": "Ga_Si–Ga_Si", "note": "Its own record has further notes. HSE06's, DD-r²SCAN's and HISS's rest on an extended curve."}]}]}